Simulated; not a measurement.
{"material": "amorphous La₀.₈Ti₀.₂O₁.₆ on GaN", "family": "amorphous insulators on GaN and silicon carbide", "design": {"channel": "GaN", "host": "La", "guest": "Ti", "share": 0.2, "nitrogen": 0}, "what": "one periodic stack of amorphous La₀.₈Ti₀.₂O₁.₆ and GaN(0001), with two interfaces", "formula": "Ga120La32Ti8H18N120O73", "method": "Quenched from the melt with the learned potential PET-MAD, and partly relaxed in r²SCAN with the channel's inner planes held. The barriers use this stack's line-up, HSE06 edges for the channel, and dielectric-dependent PBE0 edges for the vibrating glass. The channel is two mirrored halves, whose backs are capped with hydrogen and face each other across a gap.", "check_against_measurements": {"summary": "Barriers for holes were compared with 18 photoemission values from three groups, mostly of simple oxides on GaN. A change of insulator within one group's values was 0.63 eV off, against 1.03 eV for predicting no change, but among the metal oxides alone it was hardly better than predicting no change. Barriers for electrons failed the same check (1.6 eV off, no better than no change), and oxynitrides, the interface's own dipole and the other properties are unchecked.", "properties": {"barrier for holes": {"bar": "missed, with an error in a change of 0.63 eV, where 0.5 was allowed and predicting no change gives 1.03", "least_change_taken_as_resolved": "0.65 eV"}}, "failed": {"barrier for electrons": "an error in a change of 1.63 eV, against a bar of 0.50 and 1.60 for predicting no change"}}, "known_limit": "Against 12 measured cases on GaN and SiC, ten of this method's conduction edges were within about 0.8 eV, as often high as low. MgO's was about 3 eV too low, and that of an oxide of Al and Ti 1.5 eV too high. So a change in the barrier for electrons between insulators was no better than predicting none.", "caveats": ["By our own rule, a cell is partly crystallised if its cations' strongest Bragg peak is over half a perfect crystal's. Glassy ones have 0.15 to 0.4 of it, and some lie between.", "The hybrid's gaps of these glasses can miss those of real films by about 2 eV either way. Silica's is 9.9 eV against a measured 8.9 (Afanas'ev and Stesmans, 2000), and MgO's barriers on GaN are 2.3 eV for holes and 0.1 for electrons, against a measured 1.2 and 2.8 (Supardan and colleagues, 2019)."], "against_photoemission": "This very pair wasn't compared. In the check's La₂O₃ on GaN, the barrier for holes is 0.97 eV below one group's measured value. This design may miss by another amount.", "quench_ps": 13.8, "partly_crystallised": false, "strongest_bragg_peak_of_the_cations": 0.372, "barriers_ev": {"electrons": 1.922, "holes": 0.379}, "r2scan_gap_at_one_k_point_ev": 2.039, "largest_force_left_ev_angstrom": 0.084, "structure_from_learned_potential": {"lattice_angstrom": [[9.567, 5.524, 0.0], [-9.567, 5.524, 0.0], [0.0, 0.0, 48.021]], "sites_fractional": [["Ga", 0.9984, 0.497, 0.5849], ["Ga", 0.1693, 0.8352, 0.5753], ["Ga", 0.0008, 0.0011, 0.5733], ["Ga", 0.1645, 0.3339, 0.5859], ["Ga", 0.34, 0.6715, 0.5867], ["Ga", 0.3194, 0.1572, 0.5855], ["Ga", 0.5018, 0.4952, 0.5874], ["Ga", 0.6704, 0.8321, 0.5861], ["Ga", 0.5, 0.0024, 0.5848], ["Ga", 0.6697, 0.3337, 0.585], ["Ga", 0.846, 0.6691, 0.5854], ["Ga", 0.8323, 0.1653, 0.5852], ["N", 0.1691, 0.6664, 0.5717], ["N", 0.3347, 0.0019, 0.5695], ["N", 0.1658, 0.1708, 0.5694], ["N", 0.3356, 0.5014, 0.5731], ["N", 0.5046, 0.8355, 0.5721], ["N", 0.4947, 0.3255, 0.5728], ["N", 0.6716, 0.6643, 0.573], ["N", 0.8318, 0.9985, 0.5703], ["N", 0.6677, 0.166, 0.5711], ["N", 0.8351, 0.5003, 0.5709], ["N", 0.0027, 0.835, 0.5681], ["N", 0.9991, 0.332, 0.5712], ["Ga", 0.1672, 0.6636, 0.5296], ["Ga", 0.3364, 0.003, 0.5289], ["Ga", 0.1701, 0.1707, 0.5287], ["Ga", 0.3344, 0.5004, 0.5315], ["Ga", 0.5004, 0.8335, 0.531], ["Ga", 0.5, 0.3331, 0.5313], ["Ga", 0.6667, 0.6658, 0.5314], ["Ga", 0.8294, 0.9999, 0.529], ["Ga", 0.667, 0.1671, 0.5305], ["Ga", 0.8332, 0.4994, 0.5304], ["Ga", 0.9983, 0.8309, 0.5272], ["Ga", 0.9999, 0.3327, 0.5306], ["N", 0.0, 0.5, 0.5169], ["N", 0.1667, 0.8333, 0.5169], ["N", 0.0, 0.0, 0.5169], ["N", 0.1667, 0.3333, 0.5169], ["N", 0.3333, 0.6667, 0.5169], ["N", 0.3333, 0.1667, 0.5169], ["N", 0.5, 0.5, 0.5169], ["N", 0.6667, 0.8333, 0.5169], ["N", 0.5, 0.0, 0.5169], ["N", 0.6667, 0.3333, 0.5169], ["N", 0.8333, 0.6667, 0.5169], ["N", 0.8333, 0.1667, 0.5169], ["Ga", 0.0, 0.5, 0.4761], ["Ga", 0.1667, 0.8333, 0.4761], ["Ga", 0.0, 0.0, 0.4761], ["Ga", 0.1667, 0.3333, 0.4761], ["Ga", 0.3333, 0.6667, 0.4761], ["Ga", 0.3333, 0.1667, 0.4761], ["Ga", 0.5, 0.5, 0.4761], ["Ga", 0.6667, 0.8333, 0.4761], ["Ga", 0.5, 0.0, 0.4761], ["Ga", 0.6667, 0.3333, 0.4761], ["Ga", 0.8333, 0.6667, 0.4761], ["Ga", 0.8333, 0.1667, 0.4761], ["N", 0.1667, 0.6667, 0.4628], ["N", 0.3333, 1.0, 0.4628], ["N", 0.1667, 0.1667, 0.4628], ["N", 0.3333, 0.5, 0.4628], ["N", 0.5, 0.8333, 0.4628], ["N", 0.5, 0.3333, 0.4628], ["N", 0.6667, 0.6667, 0.4628], ["N", 0.8333, 1.0, 0.4628], ["N", 0.6667, 0.1667, 0.4628], ["N", 0.8333, 0.5, 0.4628], ["N", 0.0, 0.8333, 0.4628], ["N", 1.0, 0.3333, 0.4628], ["Ga", 0.1667, 0.6667, 0.422], ["Ga", 0.3333, 1.0, 0.422], ["Ga", 0.1667, 0.1667, 0.422], ["Ga", 0.3333, 0.5, 0.422], ["Ga", 0.5, 0.8333, 0.422], ["Ga", 0.5, 0.3333, 0.422], ["Ga", 0.6667, 0.6667, 0.422], ["Ga", 0.8333, 1.0, 0.422], ["Ga", 0.6667, 0.1667, 0.422], ["Ga", 0.8333, 0.5, 0.422], ["Ga", 0.0, 0.8333, 0.422], ["Ga", 1.0, 0.3333, 0.422], ["N", 0.0, 0.5, 0.4087], ["N", 0.1667, 0.8333, 0.4087], ["N", 0.0, 0.0, 0.4087], ["N", 0.1667, 0.3333, 0.4087], ["N", 0.3333, 0.6667, 0.4087], ["N", 0.3333, 0.1667, 0.4087], ["N", 0.5, 0.5, 0.4087], ["N", 0.6667, 0.8333, 0.4087], ["N", 0.5, 0.0, 0.4087], ["N", 0.6667, 0.3333, 0.4087], ["N", 0.8333, 0.6667, 0.4087], ["N", 0.8333, 0.1667, 0.4087], ["Ga", 0.0, 0.5, 0.3679], ["Ga", 0.1667, 0.8333, 0.3679], ["Ga", 0.0, 0.0, 0.3679], ["Ga", 0.1667, 0.3333, 0.3679], ["Ga", 0.3333, 0.6667, 0.3679], ["Ga", 0.3333, 0.1667, 0.3679], ["Ga", 0.5, 0.5, 0.3679], ["Ga", 0.6667, 0.8333, 0.3679], ["Ga", 0.5, 0.0, 0.3679], ["Ga", 0.6667, 0.3333, 0.3679], ["Ga", 0.8333, 0.6667, 0.3679], ["Ga", 0.8333, 0.1667, 0.3679], ["N", 0.1667, 0.6667, 0.3546], ["N", 0.3333, 1.0, 0.3546], ["N", 0.1667, 0.1667, 0.3546], ["N", 0.3333, 0.5, 0.3546], ["N", 0.5, 0.8333, 0.3546], ["N", 0.5, 0.3333, 0.3546], ["N", 0.6667, 0.6667, 0.3546], ["N", 0.8333, 1.0, 0.3546], ["N", 0.6667, 0.1667, 0.3546], ["N", 0.8333, 0.5, 0.3546], ["N", 0.0, 0.8333, 0.3546], ["N", 1.0, 0.3333, 0.3546], ["H", 0.3333, 1.0, 0.3334], ["H", 0.1667, 0.1667, 0.3334], ["H", 0.3333, 0.5, 0.3334], ["H", 0.5, 0.8333, 0.3334], ["H", 0.6667, 0.6667, 0.3334], ["H", 0.6667, 0.1667, 0.3334], ["H", 0.8333, 0.5, 0.3334], ["H", 0.0, 0.8333, 0.3334], ["H", 1.0, 0.3333, 0.3334], ["Ga", 0.9997, 0.5002, 0.0093], ["Ga", 0.1667, 0.8339, 0.9968], ["Ga", 0.0065, 0.0048, 0.0012], ["Ga", 0.1691, 0.3431, 0.9986], ["Ga", 0.3407, 0.6695, 0.9989], ["Ga", 0.338, 0.1692, 0.9966], ["Ga", 0.5032, 0.5028, 0.999], ["Ga", 0.6764, 0.834, 0.0017], ["Ga", 0.498, 0.9976, 0.0025], ["Ga", 0.6704, 0.3315, 0.0021], ["Ga", 0.8341, 0.6626, 0.9983], ["Ga", 0.8359, 0.1673, 0.0035], ["N", 0.1699, 0.6686, 0.0123], ["N", 0.3298, 0.9993, 0.0125], ["N", 0.1742, 0.1756, 0.012], ["N", 0.3369, 0.5035, 0.0131], ["N", 0.5062, 0.8339, 0.0133], ["N", 0.5025, 0.3335, 0.0123], ["N", 0.6713, 0.6655, 0.0136], ["N", 0.8388, 0.0025, 0.0149], ["N", 0.6671, 0.1636, 0.015], ["N", 0.8331, 0.4995, 0.0152], ["N", 0.0013, 0.8327, 0.012], ["N", 0.0015, 0.3339, 0.0149], ["Ga", 0.1701, 0.6702, 0.0545], ["Ga", 0.3319, 0.0006, 0.0535], ["Ga", 0.1687, 0.1685, 0.0533], ["Ga", 0.3341, 0.5004, 0.0536], ["Ga", 0.5011, 0.8331, 0.0542], ["Ga", 0.499, 0.333, 0.0534], ["Ga", 0.6671, 0.6658, 0.054], ["Ga", 0.834, 0.9995, 0.055], ["Ga", 0.6664, 0.1662, 0.0552], ["Ga", 0.8312, 0.5004, 0.0557], ["Ga", 0.0001, 0.8328, 0.0532], ["Ga", 0.001, 0.3316, 0.0558], ["N", 0.0, 0.5, 0.0674], ["N", 0.1667, 0.8333, 0.0674], ["N", 0.0, 0.0, 0.0674], ["N", 0.1667, 0.3333, 0.0674], ["N", 0.3333, 0.6667, 0.0674], ["N", 0.3333, 0.1667, 0.0674], ["N", 0.5, 0.5, 0.0674], ["N", 0.6667, 0.8333, 0.0674], ["N", 0.5, 0.0, 0.0674], ["N", 0.6667, 0.3333, 0.0674], ["N", 0.8333, 0.6667, 0.0674], ["N", 0.8333, 0.1667, 0.0674], ["Ga", 0.0, 0.5, 0.1082], ["Ga", 0.1667, 0.8333, 0.1082], ["Ga", 0.0, 0.0, 0.1082], ["Ga", 0.1667, 0.3333, 0.1082], ["Ga", 0.3333, 0.6667, 0.1082], ["Ga", 0.3333, 0.1667, 0.1082], ["Ga", 0.5, 0.5, 0.1082], ["Ga", 0.6667, 0.8333, 0.1082], ["Ga", 0.5, 0.0, 0.1082], ["Ga", 0.6667, 0.3333, 0.1082], ["Ga", 0.8333, 0.6667, 0.1082], ["Ga", 0.8333, 0.1667, 0.1082], ["N", 0.1667, 0.6667, 0.1215], ["N", 0.3333, 1.0, 0.1215], ["N", 0.1667, 0.1667, 0.1215], ["N", 0.3333, 0.5, 0.1215], ["N", 0.5, 0.8333, 0.1215], ["N", 0.5, 0.3333, 0.1215], ["N", 0.6667, 0.6667, 0.1215], ["N", 0.8333, 1.0, 0.1215], ["N", 0.6667, 0.1667, 0.1215], ["N", 0.8333, 0.5, 0.1215], ["N", 0.0, 0.8333, 0.1215], ["N", 1.0, 0.3333, 0.1215], ["Ga", 0.1667, 0.6667, 0.1623], ["Ga", 0.3333, 1.0, 0.1623], ["Ga", 0.1667, 0.1667, 0.1623], ["Ga", 0.3333, 0.5, 0.1623], ["Ga", 0.5, 0.8333, 0.1623], ["Ga", 0.5, 0.3333, 0.1623], ["Ga", 0.6667, 0.6667, 0.1623], ["Ga", 0.8333, 1.0, 0.1623], ["Ga", 0.6667, 0.1667, 0.1623], ["Ga", 0.8333, 0.5, 0.1623], ["Ga", 0.0, 0.8333, 0.1623], ["Ga", 1.0, 0.3333, 0.1623], ["N", 0.0, 0.5, 0.1756], ["N", 0.1667, 0.8333, 0.1756], ["N", 0.0, 0.0, 0.1756], ["N", 0.1667, 0.3333, 0.1756], ["N", 0.3333, 0.6667, 0.1756], ["N", 0.3333, 0.1667, 0.1756], ["N", 0.5, 0.5, 0.1756], ["N", 0.6667, 0.8333, 0.1756], ["N", 0.5, 0.0, 0.1756], ["N", 0.6667, 0.3333, 0.1756], ["N", 0.8333, 0.6667, 0.1756], ["N", 0.8333, 0.1667, 0.1756], ["Ga", 0.0, 0.5, 0.2163], ["Ga", 0.1667, 0.8333, 0.2163], ["Ga", 0.0, 0.0, 0.2163], ["Ga", 0.1667, 0.3333, 0.2163], ["Ga", 0.3333, 0.6667, 0.2163], ["Ga", 0.3333, 0.1667, 0.2163], ["Ga", 0.5, 0.5, 0.2163], ["Ga", 0.6667, 0.8333, 0.2163], ["Ga", 0.5, 0.0, 0.2163], ["Ga", 0.6667, 0.3333, 0.2163], ["Ga", 0.8333, 0.6667, 0.2163], ["Ga", 0.8333, 0.1667, 0.2163], ["N", 0.1667, 0.6667, 0.2297], ["N", 0.3333, 1.0, 0.2297], ["N", 0.1667, 0.1667, 0.2297], ["N", 0.3333, 0.5, 0.2297], ["N", 0.5, 0.8333, 0.2297], ["N", 0.5, 0.3333, 0.2297], ["N", 0.6667, 0.6667, 0.2297], ["N", 0.8333, 1.0, 0.2297], ["N", 0.6667, 0.1667, 0.2297], ["N", 0.8333, 0.5, 0.2297], ["N", 0.0, 0.8333, 0.2297], ["N", 1.0, 0.3333, 0.2297], ["H", 0.3333, 1.0, 0.2509], ["H", 0.1667, 0.1667, 0.2509], ["H", 0.3333, 0.5, 0.2509], ["H", 0.5, 0.8333, 0.2509], ["H", 0.6667, 0.6667, 0.2509], ["H", 0.6667, 0.1667, 0.2509], ["H", 0.8333, 0.5, 0.2509], ["H", 0.0, 0.8333, 0.2509], ["H", 1.0, 0.3333, 0.2509], ["O", 0.468, 0.2601, 0.7252], ["O", 0.5377, 0.6723, 0.6776], ["La", 0.0213, 0.452, 0.7855], ["La", 0.8569, 0.3242, 0.652], ["O", 0.9582, 0.1994, 0.6762], ["La", 0.415, 0.5651, 0.7925], ["O", 0.7239, 0.845, 0.9635], ["O", 0.188, 0.3804, 0.8035], ["O", 0.0806, 0.4382, 0.7424], ["O", 0.8494, 0.375, 0.7045], ["O", 0.2516, 0.0821, 0.6966], ["La", 0.4401, 0.0383, 0.711], ["O", 0.6478, 0.6923, 0.8177], ["O", 0.1594, 0.5447, 0.6732], ["O", 0.0308, 0.6574, 0.798], ["O", 0.6135, 0.3911, 0.8783], ["O", 0.1537, 0.308, 0.6237], ["O", 0.9553, 0.8938, 0.7904], ["O", 0.881, 0.0716, 0.8627], ["La", 0.1229, 0.1523, 0.7843], ["O", 0.9209, 0.841, 0.8679], ["O", 0.6789, 0.998, 0.9274], ["O", 0.139, 0.315, 0.8903], ["O", 0.7986, 0.2841, 0.8525], ["O", 0.8379, 0.1648, 0.9642], ["La", 0.7288, 0.6772, 0.6485], ["O", 0.4146, 0.4536, 0.9077], ["La", 0.9172, 0.2124, 0.7198], ["La", 0.996, 0.0788, 0.6427], ["La", 0.6162, 0.4313, 0.9319], ["O", 0.3464, 0.6925, 0.9611], ["O", 0.9103, 0.1843, 0.8024], ["O", 0.7932, 0.5521, 0.8372], ["La", 0.032, 0.6835, 0.8542], ["Ti", 0.5756, 0.8975, 0.7502], ["O", 0.5894, 0.1293, 0.6729], ["O", 0.9156, 0.8913, 0.6741], ["O", 0.3431, 0.6908, 0.6253], ["La", 0.2438, 0.8597, 0.7855], ["La", 0.1884, 0.2296, 0.9335], ["O", 0.694, 0.5105, 0.6854], ["O", 0.2619, 0.1091, 0.6219], ["Ti", 0.2818, 0.2373, 0.72], ["La", 0.3285, 0.0972, 0.8484], ["O", 0.0126, 0.5032, 0.6228], ["La", 0.3834, 0.7667, 0.85], ["La", 0.6801, 0.1364, 0.8], ["O", 0.4148, 0.9675, 0.8817], ["O", 0.1211, 0.1142, 0.8444], ["La", 0.5283, 0.7108, 0.9302], ["Ti", 0.3008, 0.4812, 0.8854], ["La", 0.0395, 0.3072, 0.8448], ["Ti", 0.838, 0.0138, 0.946], ["Ti", 0.0124, 0.0236, 0.8759], ["Ti", 0.6947, 0.3692, 0.8481], ["La", 0.4735, 0.2084, 0.645], ["La", 0.8063, 0.926, 0.8194], ["La", 0.9436, 0.7915, 0.9287], ["O", 0.6024, 0.9694, 0.8342], ["La", 0.3336, 0.9869, 0.9248], ["O", 0.1492, 0.376, 0.9616], ["La", 0.6407, 0.6282, 0.8655], ["O", 0.6986, 0.3175, 0.9647], ["O", 0.8411, 0.6232, 0.9616], ["O", 0.5771, 0.7924, 0.8816], ["O", 0.4616, 0.7049, 0.7427], ["O", 0.1307, 0.5479, 0.8524], ["O", 0.583, 0.5196, 0.7686], ["O", 0.6696, 0.9996, 0.7207], ["O", 0.1613, 0.8168, 0.9583], ["O", 0.4743, 0.0099, 0.6222], ["O", 0.8358, 0.1463, 0.6232], ["La", 0.1478, 0.7112, 0.6458], ["O", 0.0549, 0.6916, 0.9058], ["O", 0.5943, 0.1843, 0.9175], ["O", 0.3883, 0.5312, 0.8517], ["O", 0.6975, 0.8462, 0.6241], ["O", 0.552, 0.2486, 0.8254], ["O", 0.5127, 0.5184, 0.9613], ["O", 0.3408, 0.7202, 0.8004], ["O", 0.3154, 0.3111, 0.7576], ["O", 0.6962, 0.9354, 0.7773], ["O", 0.5073, 0.4873, 0.6259], ["O", 0.8343, 0.6414, 0.7341], ["Ti", 0.845, 0.5374, 0.7052], ["O", 0.3258, 0.3898, 0.6993], ["La", 0.5084, 0.2864, 0.7726], ["La", 0.0354, 0.8897, 0.7121], ["O", 0.9361, 0.0268, 0.9142], ["O", 0.3016, 0.1016, 0.7964], ["O", 0.2369, 0.8708, 0.8364], ["O", 0.3458, 0.8379, 0.6812], ["O", 0.4991, 0.0173, 0.964], ["La", 0.5512, 0.904, 0.6533], ["La", 0.5539, 0.5657, 0.7175], ["La", 0.1364, 0.591, 0.9383], ["O", 0.1813, 0.0481, 0.8978], ["O", 0.7129, 0.6563, 0.9131], ["O", 0.0846, 0.1232, 0.7326], ["O", 0.9181, 0.7131, 0.621], ["O", 0.2986, 0.6249, 0.9044], ["O", 0.6826, 0.3339, 0.6232], ["La", 0.2232, 0.6453, 0.715], ["O", 0.0054, 0.6724, 0.6888], ["Ti", 0.659, 0.1468, 0.9479], ["O", 0.4967, 0.0075, 0.7624], ["La", 0.6659, 0.0517, 0.8798], ["La", 0.3171, 0.4899, 0.6517], ["La", 0.8162, 0.6421, 0.786], ["O", 0.3406, 0.1723, 0.9575], ["O", 0.0059, 0.0256, 0.9632], ["O", 0.2117, 0.8395, 0.7359], ["O", 0.7721, 0.3665, 0.7818]]}, "structure_after_r2scan": {"lattice_angstrom": [[9.567, 5.524, 0.0], [-9.567, 5.524, 0.0], [0.0, 0.0, 48.021]], "sites_fractional": [["Ga", 0.9977, 0.4986, 0.5831], ["Ga", 0.1706, 0.8372, 0.5757], ["Ga", 0.0023, 0.0016, 0.5748], ["Ga", 0.1589, 0.3289, 0.5866], ["Ga", 0.3358, 0.6705, 0.5874], ["Ga", 0.3249, 0.1608, 0.5859], ["Ga", 0.4977, 0.4952, 0.587], ["Ga", 0.6686, 0.8323, 0.5877], ["Ga", 0.5012, 0.002, 0.586], ["Ga", 0.6699, 0.3349, 0.5858], ["Ga", 0.842, 0.6701, 0.5859], ["Ga", 0.8309, 0.1657, 0.5849], ["N", 0.169, 0.6681, 0.5708], ["N", 0.3365, 0.0028, 0.5697], ["N", 0.1673, 0.1701, 0.5697], ["N", 0.3302, 0.4993, 0.5732], ["N", 0.5032, 0.834, 0.5725], ["N", 0.497, 0.3285, 0.5725], ["N", 0.6689, 0.6652, 0.573], ["N", 0.8321, 0.9975, 0.5708], ["N", 0.6665, 0.167, 0.5711], ["N", 0.833, 0.5023, 0.5706], ["N", 0.0024, 0.8348, 0.5685], ["N", 0.9974, 0.3316, 0.5706], ["Ga", 0.1676, 0.6644, 0.5297], ["Ga", 0.3369, 0.0032, 0.5294], ["Ga", 0.17, 0.1705, 0.5293], ["Ga", 0.3333, 0.5001, 0.532], ["Ga", 0.5004, 0.8333, 0.5317], ["Ga", 0.5004, 0.3335, 0.5316], ["Ga", 0.6662, 0.6662, 0.5319], ["Ga", 0.8296, 0.9995, 0.5297], ["Ga", 0.6665, 0.1672, 0.5309], ["Ga", 0.8323, 0.4997, 0.5305], ["Ga", 0.9982, 0.8311, 0.5279], ["Ga", 0.9999, 0.3324, 0.5306], ["N", 0.0, 0.5, 0.5169], ["N", 0.1667, 0.8333, 0.5169], ["N", 0.0, 0.0, 0.5169], ["N", 0.1667, 0.3333, 0.5169], ["N", 0.3333, 0.6667, 0.5169], ["N", 0.3333, 0.1667, 0.5169], ["N", 0.5, 0.5, 0.5169], ["N", 0.6667, 0.8333, 0.5169], ["N", 0.5, 0.0, 0.5169], ["N", 0.6667, 0.3333, 0.5169], ["N", 0.8333, 0.6667, 0.5169], ["N", 0.8333, 0.1667, 0.5169], ["Ga", 0.0, 0.5, 0.4761], ["Ga", 0.1667, 0.8333, 0.4761], ["Ga", 0.0, 0.0, 0.4761], ["Ga", 0.1667, 0.3333, 0.4761], ["Ga", 0.3333, 0.6667, 0.4761], ["Ga", 0.3333, 0.1667, 0.4761], ["Ga", 0.5, 0.5, 0.4761], ["Ga", 0.6667, 0.8333, 0.4761], ["Ga", 0.5, 0.0, 0.4761], ["Ga", 0.6667, 0.3333, 0.4761], ["Ga", 0.8333, 0.6667, 0.4761], ["Ga", 0.8333, 0.1667, 0.4761], ["N", 0.1667, 0.6667, 0.4628], ["N", 0.3333, 1.0, 0.4628], ["N", 0.1667, 0.1667, 0.4628], ["N", 0.3333, 0.5, 0.4628], ["N", 0.5, 0.8333, 0.4628], ["N", 0.5, 0.3333, 0.4628], ["N", 0.6667, 0.6667, 0.4628], ["N", 0.8333, 1.0, 0.4628], ["N", 0.6667, 0.1667, 0.4628], ["N", 0.8333, 0.5, 0.4628], ["N", 0.0, 0.8333, 0.4628], ["N", 1.0, 0.3333, 0.4628], ["Ga", 0.1667, 0.6667, 0.422], ["Ga", 0.3333, 1.0, 0.422], ["Ga", 0.1667, 0.1667, 0.422], ["Ga", 0.3333, 0.5, 0.422], ["Ga", 0.5, 0.8333, 0.422], ["Ga", 0.5, 0.3333, 0.422], ["Ga", 0.6667, 0.6667, 0.422], ["Ga", 0.8333, 1.0, 0.422], ["Ga", 0.6667, 0.1667, 0.422], ["Ga", 0.8333, 0.5, 0.422], ["Ga", 0.0, 0.8333, 0.422], ["Ga", 1.0, 0.3333, 0.422], ["N", 0.0, 0.5, 0.4087], ["N", 0.1667, 0.8333, 0.4087], ["N", 0.0, 0.0, 0.4087], ["N", 0.1667, 0.3333, 0.4087], ["N", 0.3333, 0.6667, 0.4087], ["N", 0.3333, 0.1667, 0.4087], ["N", 0.5, 0.5, 0.4087], ["N", 0.6667, 0.8333, 0.4087], ["N", 0.5, 0.0, 0.4087], ["N", 0.6667, 0.3333, 0.4087], ["N", 0.8333, 0.6667, 0.4087], ["N", 0.8333, 0.1667, 0.4087], ["Ga", 0.0, 0.5, 0.3679], ["Ga", 0.1667, 0.8333, 0.3679], ["Ga", 0.0, 0.0, 0.3679], ["Ga", 0.1667, 0.3333, 0.3679], ["Ga", 0.3333, 0.6667, 0.3679], ["Ga", 0.3333, 0.1667, 0.3679], ["Ga", 0.5, 0.5, 0.3679], ["Ga", 0.6667, 0.8333, 0.3679], ["Ga", 0.5, 0.0, 0.3679], ["Ga", 0.6667, 0.3333, 0.3679], ["Ga", 0.8333, 0.6667, 0.3679], ["Ga", 0.8333, 0.1667, 0.3679], ["N", 0.1667, 0.6667, 0.3546], ["N", 0.3333, 1.0, 0.3546], ["N", 0.1667, 0.1667, 0.3546], ["N", 0.3333, 0.5, 0.3546], ["N", 0.5, 0.8333, 0.3546], ["N", 0.5, 0.3333, 0.3546], ["N", 0.6667, 0.6667, 0.3546], ["N", 0.8333, 1.0, 0.3546], ["N", 0.6667, 0.1667, 0.3546], ["N", 0.8333, 0.5, 0.3546], ["N", 0.0, 0.8333, 0.3546], ["N", 1.0, 0.3333, 0.3546], ["H", 0.3333, 1.0, 0.3334], ["H", 0.1667, 0.1667, 0.3334], ["H", 0.3333, 0.5, 0.3334], ["H", 0.5, 0.8333, 0.3334], ["H", 0.6667, 0.6667, 0.3334], ["H", 0.6667, 0.1667, 0.3334], ["H", 0.8333, 0.5, 0.3334], ["H", 0.0, 0.8333, 0.3334], ["H", 1.0, 0.3333, 0.3334], ["Ga", 0.9967, 0.4986, 0.009], ["Ga", 0.1615, 0.8319, 0.9961], ["Ga", 0.0016, 0.003, 0.0002], ["Ga", 0.1653, 0.3414, 0.9978], ["Ga", 0.3355, 0.6675, 0.9985], ["Ga", 0.334, 0.1685, 0.9956], ["Ga", 0.4984, 0.5007, 0.9987], ["Ga", 0.6711, 0.8308, 0.0013], ["Ga", 0.4933, 0.9962, 0.002], ["Ga", 0.6676, 0.3304, 0.0011], ["Ga", 0.8293, 0.6601, 0.9983], ["Ga", 0.8318, 0.1654, 0.0025], ["N", 0.1662, 0.668, 0.0125], ["N", 0.3254, 0.9983, 0.0122], ["N", 0.1702, 0.1737, 0.0116], ["N", 0.3323, 0.5018, 0.0131], ["N", 0.5021, 0.8325, 0.0131], ["N", 0.4994, 0.3318, 0.012], ["N", 0.6668, 0.6633, 0.0137], ["N", 0.8343, 0.0004, 0.0145], ["N", 0.6635, 0.1622, 0.0146], ["N", 0.8299, 0.4972, 0.0151], ["N", 0.9972, 0.8314, 0.0119], ["N", 0.9976, 0.3316, 0.0147], ["Ga", 0.1696, 0.6701, 0.0542], ["Ga", 0.331, 0.0005, 0.0531], ["Ga", 0.1683, 0.1682, 0.0527], ["Ga", 0.3334, 0.5001, 0.0534], ["Ga", 0.5007, 0.8331, 0.0539], ["Ga", 0.4985, 0.3326, 0.053], ["Ga", 0.6665, 0.6655, 0.0538], ["Ga", 0.8336, 0.9994, 0.0546], ["Ga", 0.666, 0.1661, 0.0547], ["Ga", 0.8305, 0.5, 0.0554], ["Ga", 0.9997, 0.8328, 0.0529], ["Ga", 0.0005, 0.3311, 0.0553], ["N", 0.0, 0.5, 0.0674], ["N", 0.1667, 0.8333, 0.0674], ["N", 0.0, 0.0, 0.0674], ["N", 0.1667, 0.3333, 0.0674], ["N", 0.3333, 0.6667, 0.0674], ["N", 0.3333, 0.1667, 0.0674], ["N", 0.5, 0.5, 0.0674], ["N", 0.6667, 0.8333, 0.0674], ["N", 0.5, 0.0, 0.0674], ["N", 0.6667, 0.3333, 0.0674], ["N", 0.8333, 0.6667, 0.0674], ["N", 0.8333, 0.1667, 0.0674], ["Ga", 0.0, 0.5, 0.1082], ["Ga", 0.1667, 0.8333, 0.1082], ["Ga", 0.0, 0.0, 0.1082], ["Ga", 0.1667, 0.3333, 0.1082], ["Ga", 0.3333, 0.6667, 0.1082], ["Ga", 0.3333, 0.1667, 0.1082], ["Ga", 0.5, 0.5, 0.1082], ["Ga", 0.6667, 0.8333, 0.1082], ["Ga", 0.5, 0.0, 0.1082], ["Ga", 0.6667, 0.3333, 0.1082], ["Ga", 0.8333, 0.6667, 0.1082], ["Ga", 0.8333, 0.1667, 0.1082], ["N", 0.1667, 0.6667, 0.1215], ["N", 0.3333, 1.0, 0.1215], ["N", 0.1667, 0.1667, 0.1215], ["N", 0.3333, 0.5, 0.1215], ["N", 0.5, 0.8333, 0.1215], ["N", 0.5, 0.3333, 0.1215], ["N", 0.6667, 0.6667, 0.1215], ["N", 0.8333, 1.0, 0.1215], ["N", 0.6667, 0.1667, 0.1215], ["N", 0.8333, 0.5, 0.1215], ["N", 0.0, 0.8333, 0.1215], ["N", 1.0, 0.3333, 0.1215], ["Ga", 0.1667, 0.6667, 0.1623], ["Ga", 0.3333, 1.0, 0.1623], ["Ga", 0.1667, 0.1667, 0.1623], ["Ga", 0.3333, 0.5, 0.1623], ["Ga", 0.5, 0.8333, 0.1623], ["Ga", 0.5, 0.3333, 0.1623], ["Ga", 0.6667, 0.6667, 0.1623], ["Ga", 0.8333, 1.0, 0.1623], ["Ga", 0.6667, 0.1667, 0.1623], ["Ga", 0.8333, 0.5, 0.1623], ["Ga", 0.0, 0.8333, 0.1623], ["Ga", 1.0, 0.3333, 0.1623], ["N", 0.0, 0.5, 0.1756], ["N", 0.1667, 0.8333, 0.1756], ["N", 0.0, 0.0, 0.1756], ["N", 0.1667, 0.3333, 0.1756], ["N", 0.3333, 0.6667, 0.1756], ["N", 0.3333, 0.1667, 0.1756], ["N", 0.5, 0.5, 0.1756], ["N", 0.6667, 0.8333, 0.1756], ["N", 0.5, 0.0, 0.1756], ["N", 0.6667, 0.3333, 0.1756], ["N", 0.8333, 0.6667, 0.1756], ["N", 0.8333, 0.1667, 0.1756], ["Ga", 0.0, 0.5, 0.2163], ["Ga", 0.1667, 0.8333, 0.2163], ["Ga", 0.0, 0.0, 0.2163], ["Ga", 0.1667, 0.3333, 0.2163], ["Ga", 0.3333, 0.6667, 0.2163], ["Ga", 0.3333, 0.1667, 0.2163], ["Ga", 0.5, 0.5, 0.2163], ["Ga", 0.6667, 0.8333, 0.2163], ["Ga", 0.5, 0.0, 0.2163], ["Ga", 0.6667, 0.3333, 0.2163], ["Ga", 0.8333, 0.6667, 0.2163], ["Ga", 0.8333, 0.1667, 0.2163], ["N", 0.1667, 0.6667, 0.2297], ["N", 0.3333, 1.0, 0.2297], ["N", 0.1667, 0.1667, 0.2297], ["N", 0.3333, 0.5, 0.2297], ["N", 0.5, 0.8333, 0.2297], ["N", 0.5, 0.3333, 0.2297], ["N", 0.6667, 0.6667, 0.2297], ["N", 0.8333, 1.0, 0.2297], ["N", 0.6667, 0.1667, 0.2297], ["N", 0.8333, 0.5, 0.2297], ["N", 0.0, 0.8333, 0.2297], ["N", 1.0, 0.3333, 0.2297], ["H", 0.3333, 1.0, 0.2509], ["H", 0.1667, 0.1667, 0.2509], ["H", 0.3333, 0.5, 0.2509], ["H", 0.5, 0.8333, 0.2509], ["H", 0.6667, 0.6667, 0.2509], ["H", 0.6667, 0.1667, 0.2509], ["H", 0.8333, 0.5, 0.2509], ["H", 0.0, 0.8333, 0.2509], ["H", 1.0, 0.3333, 0.2509], ["O", 0.4068, 0.2265, 0.7239], ["O", 0.5009, 0.6428, 0.6777], ["La", 0.9612, 0.4087, 0.7845], ["La", 0.8758, 0.3324, 0.6515], ["O", 0.9113, 0.1661, 0.6774], ["La", 0.3694, 0.5382, 0.7939], ["O", 0.7081, 0.8328, 0.9631], ["O", 0.139, 0.3545, 0.8035], ["O", 0.0171, 0.3929, 0.7412], ["O", 0.8053, 0.3448, 0.7011], ["O", 0.1788, 0.0374, 0.6989], ["La", 0.3645, 0.9927, 0.7119], ["O", 0.6098, 0.6652, 0.8169], ["O", 0.1092, 0.5114, 0.6716], ["O", 0.9792, 0.617, 0.7982], ["O", 0.5658, 0.3616, 0.8783], ["O", 0.1312, 0.2937, 0.6238], ["O", 0.9055, 0.8576, 0.7863], ["O", 0.8459, 0.0444, 0.8619], ["La", 0.0735, 0.123, 0.7843], ["O", 0.8931, 0.8173, 0.8667], ["O", 0.6608, 0.9871, 0.9275], ["O", 0.1074, 0.3021, 0.8911], ["O", 0.7648, 0.2662, 0.8531], ["O", 0.8244, 0.1568, 0.9635], ["La", 0.7047, 0.6564, 0.6508], ["O", 0.3845, 0.4432, 0.9071], ["La", 0.8474, 0.1663, 0.7204], ["La", 0.9477, 0.0444, 0.645], ["La", 0.5879, 0.4122, 0.9313], ["O", 0.3329, 0.6865, 0.961], ["O", 0.8603, 0.1527, 0.8015], ["O", 0.7445, 0.5179, 0.8366], ["La", 0.986, 0.6443, 0.8545], ["Ti", 0.5156, 0.856, 0.7494], ["O", 0.5267, 0.0837, 0.6773], ["O", 0.8605, 0.8646, 0.677], ["O", 0.3266, 0.6835, 0.6257], ["La", 0.1886, 0.8217, 0.7857], ["La", 0.1667, 0.2177, 0.932], ["O", 0.6263, 0.4578, 0.6838], ["O", 0.2782, 0.1179, 0.6221], ["Ti", 0.2193, 0.2023, 0.7198], ["La", 0.2851, 0.0649, 0.8479], ["O", 0.0076, 0.5099, 0.6203], ["La", 0.3474, 0.7485, 0.8504], ["La", 0.6257, 0.0986, 0.7986], ["O", 0.386, 0.9545, 0.881], ["O", 0.0868, 0.0961, 0.8438], ["La", 0.5063, 0.6947, 0.9298], ["Ti", 0.2667, 0.4694, 0.885], ["La", 0.0017, 0.2828, 0.8451], ["Ti", 0.8197, 0.0015, 0.9455], ["Ti", 0.9783, 0.9992, 0.8749], ["Ti", 0.6484, 0.3374, 0.8484], ["La", 0.4803, 0.2126, 0.6477], ["La", 0.7631, 0.8976, 0.8178], ["La", 0.9193, 0.7753, 0.9278], ["O", 0.5677, 0.9437, 0.8343], ["La", 0.317, 0.9831, 0.9242], ["O", 0.1372, 0.3684, 0.9611], ["La", 0.6025, 0.6019, 0.8653], ["O", 0.6862, 0.3104, 0.9637], ["O", 0.8277, 0.6143, 0.9621], ["O", 0.5484, 0.7732, 0.8817], ["O", 0.3992, 0.6617, 0.7426], ["O", 0.1009, 0.5227, 0.8552], ["O", 0.5291, 0.4838, 0.7687], ["O", 0.6038, 0.9459, 0.7184], ["O", 0.1481, 0.8118, 0.9577], ["O", 0.4795, 0.0067, 0.6231], ["O", 0.8282, 0.145, 0.6223], ["La", 0.1184, 0.704, 0.6472], ["O", 0.0175, 0.6616, 0.9057], ["O", 0.578, 0.1723, 0.9167], ["O", 0.3539, 0.513, 0.8511], ["O", 0.6925, 0.8442, 0.6257], ["O", 0.5079, 0.2154, 0.8252], ["O", 0.4963, 0.5092, 0.9612], ["O", 0.3096, 0.705, 0.8008], ["O", 0.2591, 0.2775, 0.7568], ["O", 0.6459, 0.9045, 0.7752], ["O", 0.4927, 0.4867, 0.625], ["O", 0.7738, 0.6013, 0.7323], ["Ti", 0.784, 0.4971, 0.7029], ["O", 0.2697, 0.3575, 0.6985], ["La", 0.4526, 0.2489, 0.7717], ["La", 0.9671, 0.8507, 0.7166], ["O", 0.9097, 0.0058, 0.9134], ["O", 0.2514, 0.065, 0.7955], ["O", 0.1883, 0.8351, 0.837], ["O", 0.2952, 0.7976, 0.6817], ["O", 0.4851, 0.0114, 0.9638], ["La", 0.5193, 0.8814, 0.6578], ["La", 0.4964, 0.52, 0.7184], ["La", 0.1174, 0.5826, 0.9383], ["O", 0.1553, 0.0316, 0.8974], ["O", 0.6883, 0.6347, 0.9122], ["O", 0.021, 0.0892, 0.7336], ["O", 0.9048, 0.7217, 0.6215], ["O", 0.2749, 0.6185, 0.9042], ["O", 0.6852, 0.3396, 0.6238], ["La", 0.1686, 0.5955, 0.7156], ["O", 0.9268, 0.6333, 0.6829], ["Ti", 0.6445, 0.1374, 0.9472], ["O", 0.4395, 0.9699, 0.7608], ["La", 0.6369, 0.0307, 0.8795], ["La", 0.2948, 0.4765, 0.6515], ["La", 0.7641, 0.6066, 0.7856], ["O", 0.3332, 0.1743, 0.9565], ["O", 0.9926, 0.019, 0.9624], ["O", 0.1428, 0.785, 0.7354], ["O", 0.7149, 0.3239, 0.7789]]}, "definitions": "The barrier for holes is the channel's valence edge less the insulator's, and that for electrons is the insulator's conduction edge less the channel's. By our own rule, the glass's valence edge passes over one filled level for every 20 anions, which in oxides usually puts it 0.2 to 0.7 eV under the highest, and with nitrogen can put it further. Its conduction edge passes over up to as many empty levels that are spread over fewer than ten atoms.", "run_times": ["r²SCAN and HSE06 on the channel's crystal (4 atoms): 11 s on 16 vCPUs (Intel Xeon).", "melt, quench and vibrations of the glass with PET-MAD, 6 runs (91 atoms): 893 to 1,368 s each on 4 vCPUs (AMD EPYC, Intel Xeon).", "r²SCAN relaxation of the glass in the DFT code, 6 runs (91 atoms): 183 to 804 s each on 16 vCPUs (AMD EPYC, Intel Xeon).", "levels of the glass in the DFT code, once with HSE06 and twice with dielectric-dependent PBE0, 6 runs (91 atoms): 216 to 385 s each on 16 vCPUs (AMD EPYC).", "melt and quench of the insulator on the channel with PET-MAD, 10 runs (281 atoms): 567 to 2,138 s each on 16 vCPUs (AMD EPYC, Intel Xeon).", "r²SCAN relaxation of the stack in the DFT code, 10 runs (371 atoms): 647 to 1,999 s each on 16 vCPUs (AMD EPYC, Intel Xeon)."]}